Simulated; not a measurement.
{"formula": "Sc5MgSn3", "space_group": "P6_3/mcm", "property": "relaxed structure and formation energy", "method": {"name": "r²SCAN", "program": "dft", "known_error": "On alloys and other crystals with few anions or none in our tests, it missed measured formation enthalpies by 0.05 eV per atom and volumes by 1.5% on average. Its competing phases and elements may have used any of our builds. Put on one zero, their energies agreed within 0.13 meV per atom in nine of ten, but about one magnetic run in fifty ended in another state."}, "notes": ["A learned potential took the relaxation's first steps, and DFT finished it. No distortion of lower symmetry was looked for, except any that an order of spins or orbitals brings, so the crystal may be unstable against one.", "The values with spin–orbit coupling rest on a further run, with no atom moved and the spins started along c. All the others leave it out.", "The hull is built from a list of measured and predicted phases of these elements, in the same method. Most of those were relaxed by a learned potential and then loosely by DFT, which in a few left the potential's cell as it was.", "In our tests the cohesive energies of 22 transition metals missed by 0.4 eV per atom on average, and a compound carries its elements' errors in proportion.", "The states at the Fermi level are averaged over about 0.1 eV.", "A label such as Sc1 counts that element's sites, in the structure's order.", "The formation energy is relative to hcp Sc (ferromagnetic in r²SCAN, unlike the real metal; the moments lower that metal by about 40 meV per Sc atom), hcp Mg and grey Sn.", "Our list of phases has no other structure of this formula, so none was compared.", "r²SCAN puts grey tin, the reference for Sn, about 0.1 eV per atom too far below white tin, the metal (against the real difference in Mehl et al., arXiv:2010.07168). So a metal's formation energy can be about 0.1 eV too high for each Sn atom, as our fit to measured intermetallics also finds, with a wide scatter. That changes its energy above the hull only where elemental Sn is a competing phase.", "r²SCAN can give a metal moments that are too large, or that the real one lacks, and can choose the wrong order."], "structure": {"cell": {"a": 8.708, "c": 6.176}, "sites": [["Sc", "4d", "1/3", "2/3", 0], ["Sc", "6g", 0.2961, 0, 0.25], ["Mg", "2b", 0, 0, 0], ["Sn", "6g", 0.6328, 0, 0.25]], "relaxed_in": "r²SCAN", "before_relaxation": {"source": "a calculated one from the Alexandria database", "space_group": "P6_3/mcm", "cell": {"a": 8.709, "c": 6.183}, "sites": [["Sc", "4d", "1/3", "2/3", 0], ["Sc", "6g", 0.2926, 0, 0.25], ["Mg", "2b", 0, 0, 0], ["Sn", "6g", 0.6308, 0, 0.25]]}}, "values": {"formation_energy_eV_per_atom": -0.609, "energy_above_hull_meV_per_atom": 60, "cohesive_energy_eV_per_atom": 4.12, "band_gap_eV": 0.0, "states_at_fermi_level_per_eV_per_atom": 0.6, "unenhanced_sommerfeld_coefficient_mJ_per_K2_per_mol_of_atoms": 1.42, "density_g_per_cm3": 4.96, "volume_Å3_per_atom": 22.53, "magnetic_order": "ferromagnetic", "kind_of_order_is_decided_in_this_method": true, "net_moment_μB_per_formula_unit": 2.74, "formation_energy_with_spin_orbit_eV_per_atom": -0.61, "band_gap_with_spin_orbit_eV": 0.0, "states_at_fermi_level_with_spin_orbit_per_eV_per_atom": 0.6, "dimensions_of_bonding": 3, "is_polar": false, "nearest_neighbours_Å": {"Sc–Sn": 2.93, "Sc–Mg": 3.01, "Sc–Sc": 3.09}, "neighbours": {"Sc1": "8 Sc (2 at 3.09 and 6 at 3.44 Å) and 6 Sn at 3.17 Å", "Sc2": "5 Sn (1 at 2.93, 2 at 2.94 and 2 at 3.15 Å), 2 Mg at 3.01 Å and 4 Sc at 3.44 Å", "Mg": "6 Sc at 3.01 Å, 2 Mg at 3.09 Å and 6 Sn at 3.55 Å", "Sn": "9 Sc at 2.93 to 3.17 Å and 2 Mg at 3.55 Å"}, "shortest_distances_of_other_pairs_Å": {"Sn–Sn": 3.86}, "lowest_mixture_of_other_formulas": [{"formula": "Sc5Sn3", "space_group": "P6_3/mcm", "share_of_atoms": 0.889, "formation_energy_eV_per_atom": -0.753, "structure_is_from": "the Materials Project"}, {"formula": "Mg", "share_of_atoms": 0.111}], "energy_above_that_mixture_meV_per_atom": 60}, "run_times": {"relaxation_and_ground_state": ["The learned potential PET-MAD, first guess at the structure, which DFT may not use (18 atoms): 11 s on 4 vCPUs (AMD EPYC).", "r²SCAN single point, 2 runs (18 atoms): 23 s (175 k-points, light settings) and 35 s (36 k-points, spin-polarised) on 4 vCPUs (Intel Xeon).", "r²SCAN single point, 10 runs (spin-polarised): from 17 s (18 atoms, 175 k-points, light settings) to 14 min (36 atoms, 144 k-points, light settings) on 16 vCPUs (Intel Xeon), summing to 21 min.", "r²SCAN relaxation, 2 runs (18 atoms, 150 k-points, spin-polarised, 5 steps): 65 s to 2.1 min each on 16 vCPUs (Intel Xeon).", "r²SCAN single point, 2 runs (18 atoms, 175 k-points, spin-polarised, light settings): 6.3 to 6.7 min each on 16 vCPUs (Intel Xeon).", "r²SCAN single point with band energies (18 atoms, 288 k-points, bands at 78 k-points, spin-polarised): 45 s on 16 vCPUs (Intel Xeon).", "r²SCAN single point with density of states (18 atoms, 80 k-points, 640-point k-mesh for the density of states, spin-polarised): 31 s on 16 vCPUs (Intel Xeon).", "r²SCAN+SOC single point with density of states (18 atoms, 80 k-points, 640-point k-mesh for the density of states): 2.9 min on 16 vCPUs (Intel Xeon).", "Together these used 11 vCPU-hours."]}}